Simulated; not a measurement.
{"film": "amorphous InGaZnO₄ of low density (5.53 g/cm³)", "defect": "an oxygen vacancy", "method": "Plane-wave PAW DFT in VASP 6.6.1, with the potentials In_d, Ga_d_GW, Zn, O and H, at 450 eV, in a periodic amorphous cell of about 72 metal atoms, made self-consistent at the one k-point (¼, ¼, ¼). Each run begins with a rough one in PBEsol, which in a charged cell gives a BRMIX warning, as it starts from neutral atoms. Every run is a single point at a structure that r²SCAN relaxed in our DFT code, in a cell that a learned potential had quenched. A defect's structure is a minimum from a search about one site. It needn't be the lowest there, nor its charge the stable one. The cell has one defect for about 100 O, and a uniform background cancels any charge. Its O are matched to the perfect film's by the least movement, which also names any vacant site, and a distance from the defect is from the nearest of that site and its H. The O K edge is the absorption of X-rays by one O's 1s electron, in the dipole approximation, as the mean of three polarisations. The cell is made self-consistent, without spin, with a whole 1s electron or half of one taken from that O and from the cell, in the meta-GGA r²SCAN or LAK. With that density held, the empty levels are found at four special k-points. A line's energy is its level, plus the cost in total energy of the whole hole in the same functional, plus one constant for each method, which puts crystalline ZnO's highest peak at 537.6 eV, the median of seven published spectra, which span 1.1 eV. Lines are Gaussians, 1 eV wide at half height, and there are no vibrations or excitations of a second electron. Everything is for 528 to 548 eV. The edge is where the cross-section first reaches 0.25 Mb, the mean energy is weighted by it, and a peak is a maximum that stands out by 3% of the highest. An initial-state shift is the depth of r²SCAN's 1s level with no hole, less the mean in the perfect cell. For that, the levels of the half of the atoms that lie furthest from the defect are aligned with the perfect cell's. The O is the hydroxyl's, or at a vacancy the one within 4 Å whose level the vacancy changes most, up or down. It's compared with the O at the same site of the perfect film. A film's spectrum would be the mean over all its O. The initial-state shifts aren't corrected for the charged defect's periodic images or background. In, Ga and Zn count as bonded to O within 2.65, 2.35 and 2.5 Å, and to H within 2.45, 2.2 and 2.25, and H to O within 1.3.", "film's_making": "The film is modelled by 8 cubic, periodic and stoichiometric cells of 168 atoms, with no surface and no hydrogen of their own. A learned potential cooled each from a melt, at 10 K/ps from 1,900 to 700 K, in a swollen box that it then released, which left it less dense, with wider voids. r²SCAN relaxed the cells to zero pressure, though a cube keeps a shear stress of about 1 GPa, and aged them: it put a vacancy (neutral, and +2) or a proton at each O, or a hydride beside each metal atom, relaxed, undid that and relaxed again, and kept any form that was over 0.04 eV lower with no O–O or metal–metal bond. A wider search can still find lower ones. A sputtered or ALD film isn't made so, and its structure may differ.", "known_errors": "At three sites in r²SCAN with a whole hole, a 3×3×3 mesh in place of the four k-points changed the cross-section by 1% on average, and moved the edge and peaks by at most 0.1 eV, though a faint peak can come or go. No larger cell was tried, and no second code has repeated a spectrum.", "lab_check": "Six measured peaks of crystalline β-Ga₂O₃, In₂O₃ and Mg(OH)₂ were compared with our nearest ones. On the scale that we had fixed beforehand, from the highest peaks of ZnO and MgO, r²SCAN's with a whole hole were 1.0 eV off on average, or 30% of the peaks' spacing, which misses our bar of 15%. That matched different peaks of MgO, so after seeing the spectra we set the scale here on ZnO alone. On it the miss is 0.5 eV (15%) with a whole hole in either functional, which is no fresh test. Half a hole does as well on the oxides, but gives no separate first peak in the hydroxide. The heights weren't checked, and we found no measured spectrum of a film like these or of a defect.", "series": "O K edges: oxygen vacancies in amorphous InGaZnO₄ of low density (5.53 g/cm³)", "cell": {"name": "cell 5, site 152", "atoms_with_no_defect": "In24 Ga24 Zn24 O96", "side_Å": 13.09, "film's_density_g/cm³": 5.53}, "charge": "+2", "metals_about_the_vacant_site_in_the_perfect_film": "In2Zn2", "atoms_within_4_Å_of_the_defect_or_described_below,_by_their_numbers_in_this_cell,_xyz_in_Å": "the vacant site: 0.00 0.00 0.00; O 107: -0.10 -0.91 -1.49; In 1: 1.83 -0.38 -0.61; O 140: 1.55 1.57 0.33; Zn 60: -0.55 -2.43 -0.17; In 7: -1.56 -0.54 1.98; O 106: -2.38 -1.45 0.05; O 81: 2.41 -0.58 1.52; O 84: -0.37 -2.29 1.90; O 154: -0.20 0.55 3.01; O 119: 1.62 -2.64 -0.27; Zn 54: 0.60 3.04 -0.44; Zn 56: -2.79 -0.53 -1.61; O 142: -2.70 1.16 1.46; In 5: 1.56 1.51 2.54; O 76: 0.62 2.36 -2.28; O 115: -2.83 1.43 -1.56; Ga 38: -0.20 -1.91 -3.04; Ga 26: -2.75 2.33 0.10; O 164: -1.32 3.44 -0.31; In 9: 1.87 -2.63 1.90; In 6: -1.37 2.60 -2.70; O 126: 3.55 -0.19 -1.81", "about_this_form": ["The film doesn't go back once this defect is undone, so its changes include a lasting rearrangement."], "O": "atom 107", "is": "the most changed O within 4 Å", "neighbours_(and_how_many_O_each_metal_has)": "Ga at 1.85 Å (4 O), Zn at 2.06 Å (5 O), In at 2.18 Å (5 O)", "from_the_defect_Å": 1.74, "in_the_perfect_film": "Ga at 1.80 Å (4 O), Zn at 1.88 Å (4 O), Zn at 1.95 Å (5 O)", "moved_from_there_Å": 1.25, "initial-state_shift_in_r²SCAN_eV": 0.34, "of_which_the_change_from_the_perfect_film_eV": 0.69, "absorption_in_the_perfect_film": {"cross-section_in_Mb_at_every_0.5_eV_from_528_eV": {"r²SCAN, whole hole": "0.00 0.00 0.00 0.00 0.00 0.01 0.03 0.10 0.21 0.33 0.43 0.60 0.97 1.22 1.07 0.92 0.93 0.87 0.76 0.70 0.71 0.76 0.71 0.57 0.50 0.46 0.43 0.45 0.46 0.43 0.41 0.42 0.40 0.36 0.34 0.33 0.31 0.29 0.30 0.31 0.32", "r²SCAN, half a hole": "0.00 0.00 0.00 0.00 0.01 0.03 0.07 0.13 0.19 0.25 0.31 0.46 0.78 1.03 1.02 0.98 1.07 1.07 0.92 0.85 0.94 1.05 0.95 0.76 0.66 0.60 0.59 0.59 0.56 0.53 0.55 0.54 0.47 0.44 0.41 0.38 0.36 0.35 0.35 0.36 0.36", "LAK, whole hole": "0.00 0.00 0.00 0.00 0.00 0.01 0.05 0.12 0.24 0.36 0.47 0.67 1.01 1.15 1.02 0.93 0.90 0.79 0.71 0.66 0.68 0.73 0.67 0.54 0.47 0.44 0.42 0.44 0.45 0.42 0.41 0.42 0.39 0.35 0.33 0.31 0.29 0.29 0.30 0.31 0.31"}, "peaks_in_eV_(and_Mb)": {"r²SCAN, whole hole": "534.5 (1.22), 538.6 (0.77)", "r²SCAN, half a hole": "534.7 (1.05), 536.2 (1.09), 538.5 (1.06)", "LAK, whole hole": "534.4 (1.16), 538.5 (0.73), 541.8 (0.45)"}, "edge_eV": {"r²SCAN, whole hole": 532.16, "r²SCAN, half a hole": 532.53, "LAK, whole hole": 532.04}, "mean_energy_eV": {"r²SCAN, whole hole": 538.56, "r²SCAN, half a hole": 538.98, "LAK, whole hole": 538.48}}, "absorption_with_the_defect": {"cross-section_in_Mb_at_every_0.5_eV_from_528_eV": {"r²SCAN, whole hole": "0.00 0.00 0.00 0.00 0.00 0.03 0.09 0.21 0.47 0.76 0.95 1.05 1.23 1.18 0.93 0.83 0.67 0.54 0.48 0.45 0.41 0.40 0.45 0.47 0.48 0.48 0.44 0.40 0.42 0.43 0.42 0.44 0.46 0.43 0.37 0.33 0.33 0.36 0.39 0.43 0.43", "r²SCAN, half a hole": "0.00 0.00 0.00 0.00 0.01 0.05 0.13 0.26 0.44 0.62 0.79 1.04 1.32 1.31 1.20 1.07 0.90 0.79 0.70 0.60 0.52 0.55 0.59 0.59 0.60 0.56 0.49 0.49 0.51 0.50 0.50 0.54 0.52 0.46 0.40 0.37 0.40 0.43 0.47 0.47 0.45", "LAK, whole hole": "0.00 0.00 0.00 0.00 0.01 0.04 0.10 0.25 0.53 0.82 0.98 1.06 1.19 1.07 0.88 0.79 0.64 0.52 0.47 0.43 0.39 0.39 0.43 0.44 0.45 0.46 0.43 0.40 0.41 0.41 0.40 0.43 0.46 0.42 0.35 0.32 0.32 0.36 0.39 0.42 0.41"}, "peaks_in_eV_(and_Mb)": {"r²SCAN, whole hole": "534.2 (1.27), 540.3 (0.49), 544.0 (0.46)", "r²SCAN, half a hole": "534.2 (1.35), 540.0 (0.60), 543.6 (0.54)", "LAK, whole hole": "534.1 (1.19), 540.4 (0.46), 544.0 (0.46)"}, "edge_eV": {"r²SCAN, whole hole": 531.59, "r²SCAN, half a hole": 531.46, "LAK, whole hole": 531.5}, "mean_energy_eV": {"r²SCAN, whole hole": 538.27, "r²SCAN, half a hole": 538.43, "LAK, whole hole": 538.2}}, "change_from_the_perfect_film_eV": {"edge": {"r²SCAN, whole hole": -0.57, "r²SCAN, half a hole": -1.07, "LAK, whole hole": -0.54}, "mean energy": {"r²SCAN, whole hole": -0.29, "r²SCAN, half a hole": -0.55, "LAK, whole hole": -0.27}}, "run_times": ["r²SCAN ground state, with core levels and field gradients, in VASP, 2 runs (167 to 168 atoms): 539 to 653 s each on 16 vCPUs (Intel Xeon).", "r²SCAN single point with a core hole, and its absorption at that density, in VASP, 2 runs (167 to 168 atoms): 2,141 to 3,577 s each on 16 vCPUs (Intel Xeon).", "r²SCAN single point with half a core hole, and its absorption at that density, in VASP, 2 runs (167 to 168 atoms): 2,016 to 2,795 s each on 16 vCPUs (AMD EPYC, Intel Xeon).", "LAK single point with a core hole, and its absorption at that density, in VASP, 2 runs (167 to 168 atoms): 2,061 to 2,352 s each on 16 vCPUs (AMD EPYC).", "LAK ground state, with core levels and field gradients, in VASP, 2 runs (167 to 168 atoms): 580 to 760 s each on 16 vCPUs (Intel Xeon)."]}